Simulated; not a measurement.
{"formula": "SrYAgTe3", "space_group": "Cmcm", "property": "Bader charges", "method": {"name": "r²SCAN+rVV10, with Bader's analysis of the density", "program": "our DFT code", "known_error": "In our tests on over 100 crystals, our DFT code's and VASP's mean charges of an element differed by 0.01 e in the median, and by about 0.3 e at most, in perchlorates, where our DFT code's match a calculation with all the electrons."}, "notes": ["Sites are numbered by element in the order of the structure's list, and are given only where an element's atoms differ by 0.05 e or more.", "A Bader charge is not an oxidation state: in a salt it's usually smaller, and in an alloy it also counts how the atoms share the space.", "Our own script averages the atoms' charges, and gives any maximum of the density on a bond between two like atoms of a non-metal or metalloid to those atoms.", "The values leave out spin–orbit coupling.", "The remaining notes are on the crystal's structure and ground state.", "r²SCAN+rVV10 puts Cu's and Ag's filled d levels too high, so such a compound's gap is typically 0.6 to 1.1 eV too narrow, and can close.", "With spin–orbit coupling a gap in r²SCAN+rVV10 is usually too narrow, so it needn't be nearer the real one than the gap without."], "caution": "The crystal's structure or ground state is in some doubt; see the notes after the results.", "structure": {"cell": {"a": 4.409, "b": 14.651, "c": 11.358}, "sites": [["Ag", "4c", 0, 0.4717, 0.25], ["Sr", "4c", 0, 0.7599, 0.25], ["Y", "4a", 0, 0, 0], ["Te", "4c", 0, 0.0892, 0.25], ["Te", "8f", 0, 0.3571, 0.0556]], "relaxed_in": "r²SCAN+rVV10", "starting_structure": "a calculated one, made by putting other elements into a structure from the Materials Project or the Crystallography Open Database and relaxing it with the learned potential PET-OMat"}, "values": {"mean_charges_e": {"Ag": -0.03, "Sr": 1.5, "Y": 1.87, "Te": -1.11}, "charges_of_unlike_sites_e": {"Te1": -1.06, "Te2": -1.14}, "mean_basin_volumes_Å3": {"Ag": 22.1, "Sr": 20.7, "Y": 16.4, "Te": 41.4}}, "ground_state": {"method": "r²SCAN+rVV10", "program": "our DFT code", "energy_above_hull_meV_per_atom": 11, "magnetic_order": "none"}, "notes_on_the_results": {"notes": ["The remaining notes are on the crystal's structure and ground state.", "The crystal lies 11 meV per atom above another structure of this formula, one from OQMD in space group Pnma."]}, "run_times": {"this_property": ["Our DFT code, r²SCAN+rVV10 single point with Bader charges (12 atoms, 120 k-points): 36 s on 4 vCPUs (AMD EPYC)."]}}